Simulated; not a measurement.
{"formula": "SrGe5", "space_group": "Imma", "property": "electric field gradients and quadrupole couplings", "method": {"name": "r²SCAN", "program": "dft", "known_error": "In our tests on 74 crystals, 83 quadrupole couplings of various elements lay typically 10% from the measured ones, and within 25% four times in five, though small ones can be far off."}, "notes": ["The gradients are for atoms at rest. Vzz is the tensor's principal value of largest size. A coupling is the size of eQVzz/h, for the isotope's tabulated quadrupole moment Q (Stone, IAEA, INDC(NDS)-0833, 2021). A site's number counts its element's sites in the structure's order."], "caution": "Some of these results are doubtful; see the notes after them.", "values": {"sites": {"Sr": {"Vzz_1e21_V_per_m2": -3.66, "asymmetry": 0.06, "isotope": "87Sr", "quadrupole_coupling_size_MHz": 27.0, "highest_NQR_line_MHz": 4.49}, "Ge1": {"Vzz_1e21_V_per_m2": -4.62, "asymmetry": 0.84, "Vzz_axis": "along c", "isotope": "73Ge", "quadrupole_coupling_size_MHz": 21.9, "highest_NQR_line_MHz": 3.43}, "Ge2": {"Vzz_1e21_V_per_m2": -4.47, "asymmetry": 0.49, "Vzz_axis": "towards a neighbouring Ge", "isotope": "73Ge", "quadrupole_coupling_size_MHz": 21.2, "highest_NQR_line_MHz": 3.46}, "Ge3": {"Vzz_1e21_V_per_m2": 7.76, "asymmetry": 0.23, "Vzz_axis": "along a", "isotope": "73Ge", "quadrupole_coupling_size_MHz": 36.8, "highest_NQR_line_MHz": 6.11}}}, "structure": {"cell": {"a": 4.892, "b": 8.39, "c": 13.078}, "sites": [["Sr", "4e", 0, 0.25, 0.0376], ["Ge", "4e", 0, 0.25, 0.2907], ["Ge", "8h", 0, 0.0219, 0.6178], ["Ge", "8h", 0, 0.0971, 0.8129]], "relaxed_in": "r²SCAN", "starting_structure": "a guess, made by putting other elements into another crystal's structure, and relaxing or resizing it with learned potentials"}, "ground_state": {"method": "r²SCAN", "program": "dft", "energy_above_hull_meV_per_atom": 163, "magnetic_order": "none"}, "notes_on_the_results": {"notes": ["At Ge1, a coarser mesh of k-points changes the gradient by 5%.", "At Ge2, a coarser mesh of k-points changes the gradient by 7%.", "By Löwdin's projections, Ge1's p orbital along the axis of Vzz holds 0.97 electrons, and the two across it 0.83 each on average; Ge2's p orbital along the axis of Vzz holds 0.92 electrons, and the two across it 0.85 each on average; Ge3's p orbital along the axis of Vzz holds 0.76 electrons, and the two across it 0.90 each on average. These counts move charge from anions to cations, so they compare only between sites with like neighbours, and to about 0.03 electron. In our tests an imbalance of under 0.2 electron followed the gradient poorly.", "At Sr, a coarser mesh of k-points may change the gradient by up to a quarter, or by 0.04 × 10²¹ V/m² where it is small.", "Where the asymmetry is near 1, Vzz's sign and axis say little."]}, "run_times": {"this_property": ["r²SCAN single point with electric field gradients (12 atoms, 720 k-points): 23 s on 16 vCPUs (Intel Xeon).", "r²SCAN single point with electric field gradients (12 atoms, 320 k-points): 47 s on 4 vCPUs (Intel Xeon).", "r²SCAN single point (12 atoms, 320 k-points): 82 s on 4 vCPUs (Intel Xeon).", "Together these used 15 vCPU-minutes."]}}